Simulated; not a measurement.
{"material": "amorphous Ti₃₈Al₃₁Nb₃₁ oxide", "family": "optical oxide films and glasses", "design": {"base": "Nb", "second": "Ti", "second_percent": 38, "third": "Al", "third_percent": 31, "fourth": null, "fourth_percent": 0}, "nominal_atomic_percent": {"Al": 10.33, "Nb": 10.33, "O": 66.67, "Ti": 12.67}, "method": "The learned potential PET-MAD-S 1.6 cooled 6 melts of about 97 atoms (starting temperature 3300 to 4000 K) at 73 to 88 K/ps, with its pressure corrected to DFT's, to 45% of their starting temperature, and then to 300 K in a few ps. r²SCAN+rVV10 then relaxed each glass's atoms and volume at 0 K. Springs kept the hot anions from pairing. So fast a quench leaves more disorder than a real glass has, and the composition may really crystallise or unmix. VASP then calculated the cells in r²SCAN+rVV10 at one k-point, without spin. A cell counts as relaxed if no force is over 0.15 eV/Å. A learned potential proposes how the ions follow a strain or a field, and directions in which it slides are pinned. That can leave one cell's modulus a fifth too high. The moduli are Voigt's averages, an upper bound. Neighbours are counted within 1.32 times the cation's usual distance to its three nearest anions, and their means are over the cations. The mean bond length averages each kind of bond's median. The formation energy is from the elements' crystals and molecules, whose runs had their own cutoff and k-meshes, with no correction. The electrons' responses are plain r²SCAN's. The spectrum is of independent electrons on a finer mesh, with the empty bands raised by HSE06's shift. Tauc's line is fitted where α is 30,000 to 200,000 per cm, and no gap is given where it ends well below the cells' lowest transitions. The index is at 633 nm, from ε∞ in a finite field, with that spectrum's dispersion.", "check_against_measurements": {"summary": "Against measurements on dense films and bulk glasses of oxides and oxynitrides, this method's mean error, and its root-mean-square error in a change, were: density 1% low and 5% (45 cases); Young's modulus 18% low and 21% (29 cases); index 1% high and 3% (34 cases); dielectric constant κ 3% low and 37% (76 cases); Tauc gap 13% low and 23% (31 cases, and 1 with no value). Over amorphous materials of all sorts, they were 1% high and 2% for 50 bond lengths, and 1% high and 13% for 53 coordination numbers. No formation energy or thermal conductivity was compared.", "properties": {"density": {"bar": "met", "least_change_taken_as_resolved": "12%"}, "Young's modulus": {"bar": "missed, with an error in a change of 21% (23% among films), against a bar of 11% and 64% for predicting no change", "least_change_taken_as_resolved": "26%"}, "refractive index": {"bar": "missed, with an error in a change of 4.1% among films, against a bar of 3.5% and 19% for predicting no change", "least_change_taken_as_resolved": "7%"}, "dielectric constant κ": {"bar": "missed, with an error in a change of 37% (45% among films), against a bar of 15% and 90% for predicting no change", "least_change_taken_as_resolved": "57%"}, "Tauc gap": {"bar": "missed, with an error in a change of 23%, against a bar of 9% and 39% for predicting no change", "least_change_taken_as_resolved": "26%"}, "mean bond length": {"bar": "missed, with an error in a change of 2.7% among films, against a bar of 2% and 22% for predicting no change", "least_change_taken_as_resolved": "4%"}, "mean coordination number": {"bar": "missed, with an error in a change of 13% (15% among films), against a bar of 10% and 69% for predicting no change", "least_change_taken_as_resolved": "17%"}}}, "density_g_per_cm3": {"mean": 4.073, "standard_error": 0.05, "cells": 6}, "youngs_modulus_gpa": {"mean": 117.48, "standard_error": 7.354, "cells": 6}, "refractive_index": {"mean": 2.159, "standard_error": 0.018, "cells": 4}, "static_dielectric_constant": {"mean": 20.147, "standard_error": 0.726, "cells": 4}, "tauc_gap_ev": {"mean": 4.171, "standard_error": 0.029, "cells": 4}, "mean_coordination": {"mean": 5.335, "standard_error": 0.076, "cells": 6}, "mean_bond_length_angstrom": {"mean": 1.917, "standard_error": 0.004, "cells": 6}, "formation_energy_ev_per_atom": {"mean": -3.11, "standard_error": 0.007, "cells": 6}, "reuss_lower_bound_on_youngs_modulus_gpa": 105.239, "neighbours": {"Al": {"O": {"number": 4.717, "median_distance_angstrom": 1.807}}, "Nb": {"O": {"number": 5.8, "median_distance_angstrom": 1.99}}, "O": {"Al": {"number": 0.729, "median_distance_angstrom": 1.807}, "Nb": {"number": 0.897, "median_distance_angstrom": 1.99}, "Ti": {"number": 1.041, "median_distance_angstrom": 1.93}}, "Ti": {"O": {"number": 5.459, "median_distance_angstrom": 1.93}}}, "spectrum": {"note": "Near and below the gap it includes the defect states that so fast a quench leaves.", "photon_energy_ev": [3.2, 3.7, 4.2, 4.7, 5.2, 5.7, 6.2, 6.7, 7.2], "epsilon_2": [0.0, 0.0, 0.06, 0.887, 3.021, 4.65, 5.275, 5.33, 4.938]}, "notes_on_the_results": {"remarks": ["HSE06's highest filled and lowest empty levels at Γ, which may be a defect's, lie 4.09, 4.28, 4.10, 4.02 eV apart in the cells. It puts the six levels on each side of the gap 1.18 eV further apart, on average, than r²SCAN does.", "Tauc's line is fitted to the cells' mean r²SCAN spectrum of independent electrons, raised by that much, where α is 30,000 to 200,000 cm⁻¹. α first reaches 10,000 cm⁻¹ at 4.30 eV and 100,000 cm⁻¹ at 4.80 eV.", "The cells' own indices are 2.138, 2.195, 2.183, 2.119, and those cells' mean density is 4.089 g/cm³."]}, "run_times": ["melt and quench on the learned potential PET-MAD-S 1.6 (with VASP's single points, to correct its pressure), 6 runs (96 to 99 atoms): 5,397 to 7,299 s each on 4 vCPUs (AMD EPYC).", "r²SCAN+rVV10 relaxation in VASP, 6 runs (96 to 99 atoms): 328 to 7,031 s each on 16 vCPUs (AMD EPYC, Intel Xeon).", "r²SCAN response to a field in VASP, 4 runs (96 to 99 atoms): 1,246 to 2,293 s each on 16 vCPUs (AMD EPYC, Intel Xeon).", "r²SCAN+rVV10 force constants in VASP, 4 runs (96 to 99 atoms): 734 to 911 s each on 16 vCPUs (AMD EPYC, Intel Xeon).", "r²SCAN+rVV10 elastic constants in VASP, 6 runs (96 to 99 atoms): 811 to 1,791 s each on 16 vCPUs (AMD EPYC, Intel Xeon).", "HSE06 levels in VASP, 4 runs (96 to 99 atoms): 226 to 263 s each on 16 vCPUs (AMD EPYC, Intel Xeon).", "r²SCAN optical spectrum in VASP, 4 runs (96 to 99 atoms): 697 to 1,377 s each on 16 vCPUs (AMD EPYC)."]}